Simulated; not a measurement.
{"formula": "NbVIrPt", "space_group": "Pmmm", "property": "plasma frequency and Fermi velocity", "method": {"name": "r²SCAN", "program": "The DFT code and BoltzTraP2 26.3.1", "known_error": "In our tests on 28 metals, its plasma frequencies missed the measured ones by 13% in the median and were mostly too high, most of all in the magnets Fe and FeSn, at 1.7 and 2.6 times the measured."}, "notes": ["BoltzTraP2 interpolated the bands from 723 irreducible k-points. The sums over the Fermi surface are at 300 K, without spin–orbit coupling. The plasma frequency is Drude's, unscreened. All electrons are taken to have one mean free path λ, which isn't calculated. Correlations that make electrons heavier are left out.", "These are the figures of the magnetic order that is given, and can change much with that order."], "caution": "The crystal's structure or ground state is in some doubt; see the notes after the results.", "structure": {"cell": {"a": 3.896, "b": 3.889, "c": 3.975}, "sites": [["Nb", "1a", 0, 0, 0], ["V", "1d", 0.5, 0, 0.5], ["Ir", "1f", 0.5, 0.5, 0], ["Pt", "1g", 0, 0.5, 0.5]], "relaxed_in": "r²SCAN", "starting_structure": "a calculated one from the Alexandria database"}, "values": {"plasma_frequency_eV": 4.82, "rms_fermi_velocity_1e5_m_per_s": 4.84, "resistivity_times_mean_free_path_1e-16_ohm_m2": 11.2, "lowest_plasma_frequency_eV": 4.62, "highest_plasma_frequency_eV": 5.12, "resistivity_times_mean_free_path_along_best_axis_1e-16_ohm_m2": 10.5, "resistivity_times_mean_free_path_along_worst_axis_1e-16_ohm_m2": 11.6}, "ground_state": {"method": "r²SCAN", "program": "dft", "energy_above_hull_meV_per_atom": 35, "magnetic_order": "antiferromagnetic"}, "notes_on_the_results": {"notes": ["The plasma frequency is 5.12 eV along b, 4.72 along c and 4.62 along a, with a root mean square of 4.82. On their own k-mesh, these sums have 0.57 states per eV and atom at the Fermi level.", "The resistivity times λ is 10.5 × 10⁻¹⁶ Ω m² along b, 11.6 along c and 11.6 along a, with a harmonic mean of 11.2.", "The remaining notes are on the crystal's structure and ground state.", "Only some starts reach its moments, and DFT often gives such a metal moments that the real one lacks, so this one's may not be real."]}, "run_times": {"this_property": ["r²SCAN single point with band energies, 6 runs (8 atoms, 1,728 k-points, spin-polarised): from 30 s to 36 s (both of those: bands at 320 k-points) on 16 vCPUs (AMD EPYC), summing to 3.3 min.", "BoltzTraP2, band interpolation and Boltzmann transport, 3 runs (8 atoms, 16 bands): from 6 s (111 irreducible k-points) to 10 s (723 irreducible k-points) on 4 vCPUs (AMD EPYC), summing to 23 s.", "Together these used 55 vCPU-minutes."]}}